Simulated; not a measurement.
{"series": "cyclo[CCCH2CHCHCHCH2CH]*, on the clean faces of conductors", "what_changes": "the face", "about": "These values are gathered from the members' own records, and the series may have further members that aren't given here. A pair of members is compared in the methods that have both. The methods disagree on it if two put it in opposite orders, each by more than any stated margin, and it's otherwise too close to tell if one is within that margin. Signs are counted likewise. A percentage is null where the mean size is within the margin. Agreement between methods doesn't show that they're right.", "quantities": [{"quantity": "the energy of 8 CH4(g) → cyclo[CCCH2CHCHCHCH2CH]* + 12 H2(g), in eV", "methods_and_checks": ["Plane-wave PAW DFT. rev-vdW-DF2 made the structures and vibrations, from starts that learned potentials proposed, and r²SCAN+rVV10, optB88-vdW and RPBE are single points on those structures. optB88-vdW is close kin to rev-vdW-DF2, so their agreement shows little, and RPBE has no dispersion, so it binds large fragments too weakly. A star marks what is adsorbed. Each fragment is alone in its cell on a clean face, where a film that grows is crowded and rough. Energies are electronic, with no zero-point energy unless they say so. Against 9 binding energies of H, O and small molecules on Ru, Rh and Ir, derived from measurements, the mean absolute error was 0.33 eV (29% of the mean size) in rev-vdW-DF2, 0.49 (43%) in r²SCAN+rVV10, 0.33 (29%) in optB88-vdW and 0.29 (25%) in RPBE. In rev-vdW-DF2, all of them were too strong. RPBE's error is mostly that of NH₃ and two alkanes, which it binds too weakly or not at all. In rev-vdW-DF2, 7 differences between them of over 0.2 eV (0.61 on average) were 25% off, and 100% had the right sign. So rev-vdW-DF2 missed our pass mark (0.2 eV and 25%, with differences under 50% off and 85% right in sign). Trends between faces are barely tested. No measured case had a halogen, a precursor or a large ligand, or was on Mo or a compound."], "members": [{"member": "Rh(111)", "rev-vdW-DF2": 7.09, "r²SCAN+rVV10": 7.86, "optB88-vdW": 7.19, "RPBE": 10.18}, {"member": "Rh(211)", "rev-vdW-DF2": 6.75, "r²SCAN+rVV10": 7.52, "optB88-vdW": 6.87, "RPBE": 9.8}], "agreement": {"margin": 0.05, "all methods but RPBE": {"on_each_member's_sign": {"agree": 2, "disagree": 0}, "on_each_pair's_order": {"agree": 1, "disagree": 0}}, "all methods": {"on_each_member's_sign": {"agree": 2, "disagree": 0}, "on_each_pair's_order": {"agree": 1, "disagree": 0}}, "r²SCAN+rVV10 against rev-vdW-DF2": {"on_each_member's_sign": {"agree": 2, "disagree": 0}, "on_each_pair's_order": {"agree": 1, "disagree": 0}, "mean_difference": 0.77, "mean_absolute_difference_as_percent_of_the_mean_size": 11.1, "mean_absolute_difference_in_changes_between_members_as_percent_of_their_mean_size": 0.0}, "optB88-vdW against rev-vdW-DF2": {"on_each_member's_sign": {"agree": 2, "disagree": 0}, "on_each_pair's_order": {"agree": 1, "disagree": 0}, "mean_difference": 0.11, "mean_absolute_difference_as_percent_of_the_mean_size": 1.6, "mean_absolute_difference_in_changes_between_members_as_percent_of_their_mean_size": 5.9}, "RPBE against rev-vdW-DF2": {"on_each_member's_sign": {"agree": 2, "disagree": 0}, "on_each_pair's_order": {"agree": 1, "disagree": 0}, "mean_difference": 3.07, "mean_absolute_difference_as_percent_of_the_mean_size": 44.4, "mean_absolute_difference_in_changes_between_members_as_percent_of_their_mean_size": 11.8}}}]}